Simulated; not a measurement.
{"formula": "CaZrSi6O15·2H2O", "space_group": "C2/m", "property": "orbital make-up of the electronic states", "method": {"name": "r²SCAN, with Löwdin's projections of the states", "program": "our DFT code", "known_error": "In our tests on 61 crystals, our DFT code and VASP agreed within 0.05 eV on a centre and 1 point on a share nine times in ten, but another choice of orbitals often changes a share by 10 to 60% of itself, and typically moves a centre by 0.1 eV, or by 0.3 for an early metal's d and 0.7 for a metal's p."}, "notes": ["Our DFT code projects the states on free atoms' orbitals, made orthogonal by Löwdin's method, and our own script averages over energy, so counts and shares are approximate.", "A shell's centre is the mean energy of the middle 80% of its filled states, over all its element's atoms, and its marks are the means around their 10% and 90% points. Its count includes its share of the bonds, so a formally empty shell has one too.", "What a shell has below the lowest energy that is counted, as in the 2s bands of N, O and F, is left out, so its count can be short.", "Energies are from the valence-band top, and states are counted down to −12 eV. A shell may have gaps between its marks, so its centre is a mean and needn't be a level. Weight in a distant band can pull a mark far out, and the centre too.", "The shares of the highest filled and the lowest empty state are means over any states that are degenerate with them. Those within 0.3 eV can differ, since a flatter band nearby can outweigh that state.", "The rest of the states lies in shells that aren't named, such as most elements' outer s, or in no orbital, as between the atoms. At the lowest empty state it is so large that the named shells are a poor description. Most metals' empty p shells aren't projected on, so their neighbours' counts and shares take in part of that weight.", "The empty d shell of Ca is projected on for the shares, and not for the counts.", "The d shell of Ca is wide enough to take in part of the neighbours' states, so its weight in the filled states can be too high.", "The remaining notes are on the crystal's structure and ground state.", "The gap in r²SCAN is typically 20 to 30% too narrow, by our tests."], "caution": "The crystal's structure or ground state is in some doubt; see the notes after the results.", "values": {"filled_shells": {"Zr 4d": {"electrons_per_atom": 1.7, "centre_eV": -3.12, "lower_mark_eV": -5.0, "upper_mark_eV": -1.4}, "H 1s": {"electrons_per_atom": 0.3, "centre_eV": -6.76, "lower_mark_eV": -7.1, "upper_mark_eV": -4.2}, "Si 3p": {"electrons_per_atom": 0.9, "centre_eV": -4.68, "lower_mark_eV": -7.3, "upper_mark_eV": -1.9}, "O 2p": {"electrons_per_atom": 5.2, "centre_eV": -2.83, "lower_mark_eV": -6.8, "upper_mark_eV": -0.6}}, "shares_within_0.3_eV_of_the_valence_band_top_percent": {"O 2p": 96, "Si 3p": 1, "Zr 4d": 1, "the rest": 2}, "shares_within_0.3_eV_of_the_conduction_band_bottom_percent": {"Zr 4d": 79, "O 2p": 10, "Ca 3d": 2, "Si 3p": 1, "the rest": 7}, "shares_of_the_highest_filled_state_percent": {"O 2p": 97, "Zr 4d": 1, "Si 3p": 1, "the rest": 1}, "shares_of_the_lowest_empty_state_percent": {"Zr 4d": 44, "H 1s": 5, "O 2p": 5, "Ca 3d": 3, "Si 3p": 1, "the rest": 41}}, "structure": {"cell": {"a": 14.052, "b": 14.197, "c": 7.913, "beta": 108.89}, "sites": [["Ca", "4i", 0.251, 0, 0.9629], ["Zr", "4e", 0.25, 0.25, 0], ["H", "8j", 0.0367, 0.0541, 0.7745], ["H", "8j", 0.0363, 0.4455, 0.8167], ["Si", "8j", 0.0037, 0.2552, 0.301], ["Si", "8j", 0.1671, 0.1106, 0.2819], ["Si", "8j", 0.1834, 0.386, 0.3304], ["O", "4h", 0, 0.2385, 0.5], ["O", "4i", 0.0807, 0, 0.789], ["O", "4i", 0.1416, 0, 0.2906], ["O", "4i", 0.321, 0, 0.6929], ["O", "4i", 0.4209, 0, 0.1413], ["O", "8j", 0.0609, 0.1641, 0.252], ["O", "8j", 0.0692, 0.3507, 0.2997], ["O", "8j", 0.1042, 0.2667, 0.8421], ["O", "8j", 0.2111, 0.129, 0.1217], ["O", "8j", 0.2265, 0.3496, 0.1781], ["O", "8j", 0.2469, 0.1425, 0.4711]], "relaxed_in": "r²SCAN", "starting_structure": "a calculated one from the Materials Project"}, "ground_state": {"method": "r²SCAN", "program": "our DFT code", "energy_above_hull_meV_per_atom": 8, "magnetic_order": "none"}, "notes_on_the_results": {"notes": ["The remaining notes are on the crystal's structure and ground state.", "The crystal's relaxation moved far from the starting structure."]}, "run_times": {"this_property": ["Our DFT code, r²SCAN single point with density of states, 2 runs (58 atoms, 36 k-points, 288-point k-mesh for the density of states): 2.1 to 2.2 min each on 16 vCPUs (AMD EPYC).", "Of these, the runs added for the analysis of the shells (methods run: r²SCAN) used 35 vCPU-minutes.", "Of these, the runs added for the analysis of the band edges (methods run: r²SCAN) used 34 vCPU-minutes.", "A calculation may also rest on runs that weren't added for it."]}}